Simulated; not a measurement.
{"material": "Ruddlesden–Popper Ba₄Ti₃O₁₀, as a (001) film at −2% biaxial strain", "wanted": "its permittivity, soft modes and gap, as a capacitor's dielectric", "series": ["Ruddlesden–Popper A₄Ti₃O₁₀, as a (001) film at −2% biaxial strain: A changes", "Ruddlesden–Popper Baₙ₊₁TiₙO₃ₙ₊₁, as a (001) film at −2% biaxial strain: n changes", "Ruddlesden–Popper Ba₄Ti₃O₁₀, as a (001) film under biaxial strain: the strain changes", "Ruddlesden–Popper Ba₄M₃O₁₀, as a (001) film at −2% biaxial strain: M changes"], "method": "Plane-wave PAW DFT in VASP 6.6.1 (a patched build, r10), at 0 K and without spin, in a neutral periodic cell, Ba₈Ti₆O₂₀. It has a cutoff of 600 eV, mostly the GW potentials, a correction for Pulay stress, and 16 k-points, moved a quarter of a step off Γ. The learned potential PET-MAD searched for distortions from 33 shaken starts, and PBEsol relaxed its lowest minimum. Each functional relaxed the atoms and the lattice itself, and went on downhill wherever a vibration at Γ was unstable, alone or with a strain, whose stiffness was taken from the learned potential. So only distortions with this cell's period were tried. The film is a bulk cell with no surfaces, which can stretch and shear out of its plane. Its strain is counted from the stress-free cell's lattice in the same functional, made tetragonal at its own volume, and is positive in tension. Force constants are by central differences: along all 99 directions in PBEsol, and along the soft and polar ones (21 in r²SCAN+rVV10 and 21 in the LDA) in the others, with PBEsol's between the rest. Optical permittivities and Born charges are by perturbation theory, which VASP doesn't have for meta-GGAs. So each permittivity that is labelled r²SCAN+rVV10 has that functional's structure and forces, but PBEsol's optical part and Born charges on that structure. For fields of 1 MV/cm, the atoms are relaxed at fixed strain under the field's forces on their zero-field Born charges, with the symmetry that the field leaves. Gaps are on a finer mesh through Γ. A hybrid's is for the r²SCAN+rVV10 structure, as PBEsol's gap there plus the hybrid's change from it on a coarse mesh. The dielectric-dependent hybrid is PBE0 with its share of exact exchange set to 1 over PBEsol's mean optical permittivity there.", "definitions": "Permittivities are relative and at fixed strain, for one domain with classical ions at 0 K, and have no part from moving walls, hopping defects or carriers. a, b and c are the conventional axes of the ideal Ruddlesden–Popper structure, as this cell deforms them. Where it shears them, values along a, b and c are along the three perpendicular directions that lie nearest to them. A mean is a third of the trace. A numerical range is for every force constant being 0.1 eV/Å² stiffer or softer, and a permittivity is given as over a value where a direction that carries a dipole is too flat to resolve. The permittivity between two fields is the change in electric displacement over the change in field, each applied to the relaxed cell. An axis's soft mode is the lowest transverse vibration that gives at least a tenth of the ions' permittivity along it, or else the one that gives most. Where several give about a tenth, a slight change in the forces can change which that is. Even with no strain, a film's plane can split equal vibrations, and so their share. A negative frequency is an imaginary one. A polar distortion is one that allows a polarisation which the ions on their ideal sites wouldn't, and may be only a dopant's off-centring. Shifts are from the nearest ideal sites, less the anions' mean shift. Their polarisation has no part from the electrons, and includes that of the atoms that move around a dopant or vacancy, which isn't ferroelectricity. Space groups hold within 0.012 Å, and coordinations are Hoppe's effective ones. A cell's framework is the bonds of the cations on Ti's sites, up to 1.3 times each one's mean length. The cell counts as its phase while it keeps most of the ideal framework's bonds, gains few others, and keeps roughly its shape, so it may be tilted, distorted, or rebuilt around a dopant.", "known_errors": ["Against measurements, where the first method is judged by marks that were set beforehand. In these checks alone, a cell with any polar distortion counts as having a 1/ε of 0, since none of the measured crystals is ferroelectric.", "1/ε of titanates and KTaO₃ at room temperature, in r²SCAN+rVV10, PBEsol and the LDA: 5 values are off by a mean 46%, 61% and 32%, or with signs −43%, −61% and −12% (mark 20%). That misses. Scored again afterwards, with each polar cell's own permittivity: 5 values are off by a mean 36%, 42% and 32%, or with signs −33%, −41% and −12%.", "1/ε of rutile, titanates and BaZrO₃ under 50 K, in r²SCAN+rVV10, PBEsol and the LDA: 6 values are off by a mean 32%, 49% and 31%, or with signs −27%, −49% and −2.7% (mark 20%). That misses.", "1/ε between undoped oxides or their axes, in r²SCAN+rVV10, PBEsol and the LDA: 20 changes are off by 23%, 24% and 26% of their mean size (mark 50%); the sign is right in 20, 20 and 20 of 20 (mark 80%). That passes. Scored again afterwards, with each polar cell's own permittivity: 20 changes are off by 24%, 26% and 26% of their mean size; the sign is right in 20, 19 and 20 of 20.", "Whether a crystal, alloy or strained film is ferroelectric when cold, in r²SCAN+rVV10, PBEsol and the LDA: it's right in 17, 15 and 17 of 19 (mark 80%). That passes.", "Anatase's soft mode under strain, with no measurement on strained rutile, in r²SCAN+rVV10, PBEsol and the LDA: 3 changes are off by 113%, 121% and 62% of their mean size (mark 50%); the sign is right in 3, 3 and 3 of 3 (mark 100%). That misses.", "SrTiO₃'s permittivity between ±1 MV/cm at room temperature, from a fit that is probably extrapolated, and which of two directions in rutile a field lowers more, in r²SCAN+rVV10, PBEsol and the LDA: 1 value is off by 39%, 54% and 17%, or with signs 39%, 54% and 17% (mark 30%); the sign is right in 1, 1 and 1 of 1 (mark 100%). That misses.", "Undoped oxides' soft modes at room temperature, in r²SCAN+rVV10, PBEsol and the LDA: 11 values are off by a mean 17%, 27% and 15%, or with signs −14%, −27% and −9% (mark 15%). That misses.", "Lattice constants from rutile to RuO₂, IrO₂ and SnO₂, in r²SCAN+rVV10, PBEsol and the LDA: 6 changes are off by 10%, 17% and 16% of their mean size (mark 20%); the sign is right in 6, 6 and 6 of 6 (mark 100%). That passes.", "Undoped oxides' lattice constants at room temperature, in r²SCAN+rVV10, PBEsol and the LDA: 12 values are off by a mean 0.2%, 0.3% and 1.2%, or with signs −0.2%, −0.3% and −1.2% (mark 0.5%). That passes.", "Undoped oxides' optical permittivity, which for the first method is PBEsol's on its structure, in r²SCAN+rVV10, PBEsol and the LDA: 7 values are off by a mean 15%, 16% and 15%, or with signs 15%, 16% and 15% (mark 10%). That misses.", "Undoped oxides' gaps, mostly optical ones, in HSE06, the dielectric-dependent hybrid, r²SCAN+rVV10, PBEsol and the LDA: 18 values are off by a mean 8%, 6%, 29%, 42% and 40%, or with signs −2.6%, 3.0%, −29%, −42% and −40% (mark 10%); 11 changes are off by 38%, 20%, 38%, 48% and 43% of their mean size (mark 50%); the sign is right in 10, 11, 10, 9 and 10 of 11 (mark 80%). That passes.", "A ferroelectric cell's permittivity is that of one frozen domain. So a dopant or strain that makes it more polar can lower it here, and yet raise it at room temperature, by bringing the Curie point nearer. No such permittivity has a check against measurements.", "A finer k-mesh moved a soft mode's force constant by up to 0.1 eV/Å² in rutile, anatase and SrTiO₃, which is about 3% of a permittivity of 100, and 30% of one of 1,000. Equivalent axes can differ by as much. Four cases were repeated whole on finer meshes, which moved their gaps by under 1%.", "In the first 63 repeats in Quantum ESPRESSO, with other potentials, PBEsol's 1/ε differed by a median 3%. Soft crystals differed more: KTaO₃'s permittivity was about 330 here and 2,500 there, and BaO's 109 and 75.", "The learned potential slightly favours polar forms. Of the first 135 cells that were searched again from another seed, two ended lower, by 1 and 4 meV per formula unit. "], "doubts": ["Some of these results are doubtful; see the notes after them."], "static_permittivity_normal_to_the_film": {"r²SCAN+rVV10": 60.3, "PBEsol": 60.8, "LDA": 53.5}, "static_permittivity_along_a_b_c": {"r²SCAN+rVV10": [318, 318, 60.3], "PBEsol": [437, 437, 60.8], "LDA": [128, 128, 53.5]}, "mean_static_permittivity": {"r²SCAN+rVV10": 232, "PBEsol": 311, "LDA": 103}, "principal_static_permittivities": {"r²SCAN+rVV10": [60.3, 280, 357], "PBEsol": [60.8, 398, 476], "LDA": [53.5, 128, 128]}, "optical_permittivity_along_a_b_c": {"PBEsol on the r²SCAN+rVV10 structure": [6.04, 6.04, 5.7], "PBEsol": [6.07, 6.07, 5.7], "LDA": [6.12, 6.12, 5.72]}, "normal to the film": {"static_permittivity's_numerical_range": {"r²SCAN+rVV10": [58.6, 62.1], "PBEsol": [59.1, 62.6], "LDA": [52.3, 54.9]}, "permittivity_between_fields_of_±1_MV_per_cm": {"r²SCAN+rVV10": 59.2, "PBEsol": 60.5, "LDA": 53.1}, "polarisation_gained_in_each_field_uC_per_cm2": {"r²SCAN+rVV10": [5.15, 5.15], "PBEsol": [5.27, 5.27], "LDA": [4.61, 4.61]}, "energy_stored_in_each_field_J_per_cm3": {"r²SCAN+rVV10": [2.54, 2.54], "PBEsol": [2.62, 2.62], "LDA": [2.28, 2.28]}}, "soft_mode_along_a_b_c_per_cm": {"r²SCAN+rVV10": [80, 80, 113], "PBEsol": [58, 58, 109], "LDA": [129, 129, 116]}, "its_share_of_the_ions'_permittivity": {"r²SCAN+rVV10": [0.53, 0.53, 0.33], "PBEsol": [0.38, 0.38, 0.19], "LDA": [0.65, 0.65, 0.29]}, "the_cell's_lowest_and_highest_optical_vibration_per_cm": {"PBEsol": [43, 769]}, "gap_eV": {"r²SCAN+rVV10": 2.22, "PBEsol": 1.8, "LDA": 1.8, "HSE06": 3.33, "dielectric-dependent hybrid": 3.33}, "dielectric-dependent_hybrid's_share_of_exact_exchange": 0.169, "space_group": {"r²SCAN+rVV10": "Fmm2, with a polar distortion", "PBEsol": "Fmm2, with a polar distortion", "LDA": "I4/mmm"}, "a_b_c_A": {"r²SCAN+rVV10": [3.935, 3.935, 29.534], "PBEsol": [3.919, 3.919, 29.43], "LDA": [3.871, 3.871, 29.234]}, "angles_deg": {"r²SCAN+rVV10": [90.0, 90.0, 90.0], "PBEsol": [90.0, 90.0, 90.0], "LDA": [90.0, 90.0, 90.0]}, "volume_per_formula_unit_A3": {"r²SCAN+rVV10": 228.61, "PBEsol": 225.95, "LDA": 219.06}, "mean_polar_shift_of_Ti_along_a_b_c_A": {"r²SCAN+rVV10": [-0.024, -0.024, 0.0], "PBEsol": [-0.012, -0.012, 0.0], "LDA": [0.0, 0.0, 0.0]}, "polarisation_of_the_ions'_shifts_by_formal_charges_uC_per_cm2": {"r²SCAN+rVV10": 3.7, "PBEsol": 2.0, "LDA": 0.0}, "mean_angle_at_the_anions_that_join_octahedra_deg": {"r²SCAN+rVV10": 178.3, "PBEsol": 178.8, "LDA": 179.6}, "as_a_film": {"normal_along_a_b_c": [0.0, 0.0, 1.0], "mean_stress_in_the_plane_GPa": {"r²SCAN+rVV10": -4.7, "PBEsol": -4.8, "LDA": -6.5}, "energy_over_the_stress-free_cell_meV_per_formula_unit": {"r²SCAN+rVV10": 123.2, "PBEsol": 123.6, "LDA": 163.5}}, "what_explains_them_in_r²SCAN+rVV10": {"by_element": {"Ba": {"mean_bond_A": 2.788, "shortest_bond_A": 2.749, "coordination": 10.5, "largest_shift_A": 0.05, "mean_PBEsol_born_charge_along_a_b_c_e": [2.77, 2.77, 2.82]}, "Ti": {"mean_bond_A": 1.975, "shortest_bond_A": 1.914, "coordination": 5.9, "largest_shift_A": 0.06, "mean_PBEsol_born_charge_along_a_b_c_e": [7.11, 7.11, 5.84]}, "O": {"largest_shift_A": 0.12, "mean_PBEsol_born_charge_along_a_b_c_e": [-3.24, -3.24, -2.88]}}, "framework's_bonds": {"ideal": 36, "lost": 0, "new": 0}, "valence_edge": {"over_the_mean_potential_at_the_oxygen_cores_eV": 122.06, "elements'_shares": {"O": 0.99}}, "conduction_edge": {"over_the_mean_potential_at_the_oxygen_cores_eV": 124.28, "elements'_shares": {"Ti": 0.96}}}, "changes": {"from": "Ruddlesden–Popper Ba₄Ti₃O₁₀, as a (001) film at 0% biaxial strain", "1000 over the static permittivity normal to the film": {"r²SCAN+rVV10": -9.7, "PBEsol": -9.1, "LDA": -8.3, "methods_agree_on_the_sign": "yes"}, "1000 over the mean static permittivity": {"r²SCAN+rVV10": -17.6, "PBEsol": -15.7, "LDA": -0.4, "methods_agree_on_the_sign": "yes"}, "the permittivity between fields of ±1 MV/cm normal to the film": {"r²SCAN+rVV10": 21.3, "PBEsol": 21.5, "LDA": 16.1, "methods_agree_on_the_sign": "yes"}, "the gap, in eV": {"r²SCAN+rVV10": -0.39, "PBEsol": -0.38, "LDA": -0.18, "HSE06": -0.42, "dielectric-dependent hybrid": -0.5, "methods_agree_on_the_sign": "yes"}}, "second_code": {"method": "PBEsol in Quantum ESPRESSO 7.5, with PseudoDojo's norm-conserving potentials at 100 Ry, on VASP's PBEsol structure and k-points. It has its own optical permittivity, Born charges and forces, with the ions free only along VASP's responses to fields. A negative inverse means that this structure is unstable there.", "1000_over_each_principal_static_permittivity": {"VASP": [2.1, 2.5, 16.5], "Quantum ESPRESSO": [2.9, 3.3, 17.2]}, "mean_optical_permittivity": {"VASP": 5.95, "Quantum ESPRESSO": 5.89}, "its_pressure_less_VASP's_GPa": 0.4}, "r²SCAN+rVV10_structure": {"cell_A": [[3.935, 3.935, 0.0], [3.935, -3.935, 0.0], [-1.967, -1.967, -14.767]], "fractional_positions": {"Ba": "0.2015 0.5000 0.4042; 0.0661 0.5000 0.1355; 0.7015 0.0000 0.4042; 0.2973 0.0000 0.5958; 0.5661 0.0000 0.1355; 0.4307 0.0000 0.8645; 0.7973 0.5000 0.5958; 0.9307 0.5000 0.8645", "Ti": "0.3602 0.5000 0.7253; 0.1349 0.0000 0.2747; 0.8602 0.0000 0.7253; 0.9919 0.0000 0.0000; 0.6349 0.5000 0.2747; 0.4919 0.5000 0.0000", "O": "0.1142 0.2503 0.7261; 0.1142 0.7497 0.7261; 0.2972 0.5000 0.5931; 0.4333 0.5000 0.8640; 0.3881 0.2503 0.2739; 0.6142 0.2497 0.7261; 0.2041 0.0000 0.4069; 0.7972 0.0000 0.5931; 0.0693 0.0000 0.1360; 0.9333 0.0000 0.8640; 0.2544 0.2510 0.0000; 0.3881 0.7497 0.2739; 0.6142 0.7503 0.7261; 0.2544 0.7490 0.0000; 0.8881 0.7503 0.2739; 0.8881 0.2497 0.2739; 0.7041 0.5000 0.4069; 0.5693 0.5000 0.1360; 0.7544 0.7510 0.0000; 0.7544 0.2490 0.0000"}}, "notes_on_the_results": {"doubts": ["The cell has a polar distortion in r²SCAN+rVV10 and PBEsol but not in the LDA, so their static permittivities lie on opposite sides of a polar instability.", "The two codes differ by over 25% on a principal 1/ε, since a mode so soft depends on the potentials.", "In r²SCAN+rVV10 and PBEsol the cell is polar, so its permittivity may be a frozen ferroelectric's, and far from that at room temperature."]}, "run_times": ["a search with the learned potential PET-MAD, 2 runs (34 atoms): 128 to 143 s each on 16 vCPUs (AMD EPYC).", "PBEsol permittivity and Born charges by perturbation theory in Quantum ESPRESSO (34 atoms): 3,501 s on 32 vCPUs (Intel Xeon).", "PBEsol forces on displaced atoms in Quantum ESPRESSO, 3 runs (34 atoms): 626 to 1,069 s each on 32 vCPUs (Intel Xeon)."]}